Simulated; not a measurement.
{"formula": "TaZn", "space_group": "Cmme", "property": "relaxed structure and formation energy", "method": {"name": "r²SCAN", "program": "dft", "known_error": "On alloys and other crystals with few anions or none in our tests, it missed measured formation enthalpies by 0.05 eV per atom and volumes by 1.5% on average. Its competing phases and elements may have used any of our builds. Put on one zero, their energies agreed within 0.13 meV per atom in nine of ten, but about one magnetic run in fifty ended in another state."}, "notes": ["A learned potential took the relaxation's first steps, and DFT finished it. No distortion of lower symmetry was looked for, except any that an order of spins or orbitals brings, so the crystal may be unstable against one.", "The values with spin–orbit coupling rest on a further run, with no atom moved. All the others leave it out.", "The hull is built from a list of measured and predicted phases of these elements, in the same method. Most of those were relaxed by a learned potential and then loosely by DFT, which in a few left the potential's cell as it was.", "In our tests the cohesive energies of 22 transition metals missed by 0.4 eV per atom on average, and a compound carries its elements' errors in proportion.", "The states at the Fermi level are averaged over about 0.1 eV.", "The formation energy is relative to bcc Ta and hcp Zn.", "Our list of phases has no other structure of this formula, so none was compared."], "values": {"formation_energy_eV_per_atom": -0.026, "energy_above_hull_meV_per_atom": 119, "cohesive_energy_eV_per_atom": 4.74, "band_gap_eV": 0.0, "states_at_fermi_level_per_eV_per_atom": 0.36, "unenhanced_sommerfeld_coefficient_mJ_per_K2_per_mol_of_atoms": 0.85, "density_g_per_cm3": 12.72, "volume_Å3_per_atom": 16.08, "magnetic_order": "none", "formation_energy_with_spin_orbit_eV_per_atom": -0.025, "band_gap_with_spin_orbit_eV": 0.0, "states_at_fermi_level_with_spin_orbit_per_eV_per_atom": 0.37, "dimensions_of_bonding": 3, "is_polar": false, "nearest_neighbours_Å": {"Zn–Zn": 2.6, "Ta–Ta": 2.78}, "neighbours": {"Ta": "8 Ta (4 at 2.78, 2 at 2.94 and 2 at 3.13 Å) and 4 Zn (2 at 2.78 and 2 at 2.98 Å) [cuboctahedron]", "Zn": "8 Zn (2 at 2.60, 4 at 2.78 and 2 at 2.82 Å) and 4 Ta (2 at 2.78 and 2 at 2.98 Å) [cuboctahedron]"}, "lowest_mixture_of_other_formulas": [{"formula": "Ta6Zn7", "space_group": "R-3m", "share_of_atoms": 0.65, "formation_energy_eV_per_atom": -0.154, "structure_is_from": "the Materials Project"}, {"formula": "Ta4Zn3", "space_group": "P6/mmm", "share_of_atoms": 0.35, "formation_energy_eV_per_atom": -0.128, "structure_is_from": "Alexandria"}], "energy_above_that_mixture_meV_per_atom": 119}, "structure": {"cell": {"a": 3.63, "b": 4.217, "c": 8.4}, "sites": [["Ta", "4g", 0, 0.25, 0.1376], ["Zn", "4g", 0, 0.25, 0.6112]], "relaxed_in": "r²SCAN", "before_relaxation": {"source": "a calculated one from the Alexandria database", "space_group": "Cmme", "cell": {"a": 3.616, "b": 4.284, "c": 8.543}, "sites": [["Ta", "4g", 0, 0.25, 0.1349], ["Zn", "4g", 0, 0.25, 0.6136]]}}, "notes_on_the_results": {"notes": ["No lower state came from starting with parallel spins."]}, "run_times": {"relaxation_and_ground_state": ["The learned potential PET-MAD, first guess at the structure, which DFT may not use (4 atoms): 11 s on 4 vCPUs (AMD EPYC).", "r²SCAN single point, 4 runs (4 atoms): from 8 s (588 k-points, light settings) to 12 s (588 k-points, spin-polarised, light settings) on 4 vCPUs (Intel Xeon), summing to 43 s.", "r²SCAN relaxation (4 atoms, 726 k-points, 7 steps): 22 s on 4 vCPUs (Intel Xeon).", "r²SCAN relaxation (4 atoms, 3,240 k-points, 8 steps): 25 s on 16 vCPUs (Intel Xeon).", "r²SCAN single point with band energies (4 atoms, 726 k-points, bands at 559 k-points): 14 s on 4 vCPUs (Intel Xeon).", "r²SCAN single point with density of states (4 atoms, 3,087 k-points): 15 s on 16 vCPUs (Intel Xeon).", "r²SCAN+SOC single point with density of states (4 atoms, 3,087 k-points): 32 s on 16 vCPUs (Intel Xeon).", "Together these used 25 vCPU-minutes."]}}